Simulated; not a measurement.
{"formula": "CaMoO3", "space_group": "P-1", "property": "refractive index and optical absorption", "method": {"name": "r²SCAN+U by independent particles, moved to HSE06's gap, without excitons, local fields, phonons or spin–orbit coupling", "program": "dft", "known_error": "We have no test on magnets, and in our tests on 54 other crystals with direct gaps over 1.2 eV, it missed the refractive index measured below the gap by 3% on average."}, "notes": ["In a magnet one shift for all transitions is crude, and those within an ion's own shell, which colour many such crystals, are missing.", "The onsets share the error of HSE06's gap. In our one test on a magnet of a 4d or 5d metal HSE06's gap was about 2 eV wider than the measured one, and in 44 magnetic insulators of 3d metals it missed by 0.7 eV on average.", "The remaining notes are on the crystal's structure and ground state.", "The gap in r²SCAN+U may be too narrow, but a U on Mo or W can also open a gap in a crystal that is really a metal.", "r²SCAN+U can choose the wrong magnetic order, or give one to a crystal that really has none."], "caution": "Some of these results are doubtful; see the notes after them.", "values": {"refractive_index_at_long_wavelengths": 2.54, "electronic_permittivity": 6.52, "refractive_index_at_589_nm": 2.41, "refractive_index_at_589_nm_by_polarisation": {"at 44° from a": 2.1, "nearly perpendicular to the ab plane": 2.49, "at 42° from b": 2.64}, "birefringence_at_long_wavelengths": 0.539, "birefringence_at_589_nm": 0.537, "abbe_number": null, "onset_of_direct_absorption_at_1_per_μm_eV": 1.54, "onset_above_band_gap_eV": 0.14, "onset_of_direct_absorption_at_10_per_μm_eV": 1.72, "direct_absorption_at_589_nm_per_μm": 29, "efficiency_of_an_ideal_solar_cell_0.5_μm_thick_by_direct_absorption_percent": 29.0}, "structure": {"cell": {"a": 5.436, "b": 5.628, "c": 7.87, "alpha": 89.78, "beta": 89.83, "gamma": 88.64}, "sites": [["Ca", "2i", 0.004, 0.5478, 0.2513], ["Ca", "2i", 0.4813, 0.0569, 0.2499], ["Mo", "1a", 0, 0, 0], ["Mo", "1b", 0, 0, 0.5], ["Mo", "1e", 0.5, 0.5, 0], ["Mo", "1h", 0.5, 0.5, 0.5], ["O", "2i", 0.102, 0.0376, 0.7547], ["O", "2i", 0.1924, 0.2905, 0.0524], ["O", "2i", 0.195, 0.2906, 0.4503], ["O", "2i", 0.2871, 0.8069, 0.046], ["O", "2i", 0.2978, 0.7947, 0.4474], ["O", "2i", 0.4074, 0.5384, 0.7438]], "relaxed_in": "r²SCAN+U (U = 2.7 eV on Mo)", "starting_structure": "a calculated one from the Materials Project"}, "ground_state": {"method": "r²SCAN+U", "program": "dft", "energy_above_hull_meV_per_atom": 0, "magnetic_order": "antiferromagnetic"}, "notes_on_the_results": {"notes": ["Every transition is moved up by 0.22 eV, which makes the least direct gap 1.40 eV, as in HSE06. That is also its band gap, to within 0.02 eV.", "The transition across r²SCAN+U's least direct gap is weak: its Kane energy 2|p|²/m is 0.02 eV, as a mean over polarisations. That is summed over the 2 transitions within about 0.03 eV of the lowest. The first transition at that point whose mean Kane energy is 1 eV or more lies 0.55 eV higher.", "Some polarisation reaches 1 per μm at 1.49 eV, and at 1.61 eV all of them do, a spread of 0.12 eV. The first polarisation lies at 47° from a and the last nearly perpendicular to the ab plane, 77° apart.", "Up to 8 eV, the mean ε₂, smoothed by 0.1 eV, has peaks of 7.8 at 2.0 eV, 2.0 at 3.1 eV and 4.1 at 4.5 eV.", "Light of 589 nm lies above the direct gap, so the index there is the real part of a complex one, which we haven't tested and which can change fast with the wavelength. The mean index doesn't rise from 656 nm to 486, where it is 3.26 and 2.06, so it has no Abbe number.", "The mean indices, the absorption, its onsets and the efficiency are from n and k averaged over the three principal polarisations, whose permittivities are the eigenvalues of the complex tensor. The electronic permittivity is the mean of those eigenvalues in the static limit, and so needn't be the mean index squared. At 589 nm the three polarisations have indices of 2.11, 2.49 and 2.64, and coefficients 4πk/λ of 77, 4.8 and 4.0 per μm. The onsets that are given for single polarisations are for linear ones, which needn't be these. Where the polarisations differ much, a real film or powder can be far from their mean, depending on its grains' size and orientation. Strong transitions at lower photon energies push at least one polarisation's ε₁ near or below zero there. Local fields and those transitions' lifetimes would move and weaken that resonance, so the values at this wavelength are only rough.", "Sunlight (AM1.5G) offers 33.1 mA/cm² above the band gap of 1.39 eV, of which a film 500 nm thick on a mirror, with no reflection at its front, absorbs 28.8. With only the radiative loss of a perfect absorber with that gap, a film's efficiency would be 29.0%.", "HSE06 can hold up moments and open a false gap in a compound of a 4d or 5d metal that is really a metal, as many ruthenates and molybdates are."]}, "run_times": {"this_property": ["HSE06 single point with band energies, 2 runs (40 atoms, 16 k-points, bands at 1 k-point, spin-polarised): 94 s to 1.8 min each on 32 vCPUs (AMD EPYC).", "PBEsol+U single point, 2 runs (40 atoms, 8 k-points, spin-polarised): 17 to 32 s each on 4 vCPUs (AMD EPYC).", "PBEsol+U search for the lowest filling of the orbitals (40 atoms, 8 k-points, spin-polarised, light settings): 3.6 min on 4 vCPUs (AMD EPYC).", "r²SCAN+U single point with independent-particle optics (40 atoms, 90 k-points, 357 bands, k·p interpolation between the k-points, spin-polarised): 4.8 min on 16 vCPUs (AMD EPYC).", "r²SCAN+U single point with independent-particle optics (40 atoms, 90 k-points, 1 k-point for the optics, 130 empty bands, spin-polarised): 4.4 min on 16 vCPUs (AMD EPYC).", "Together these used 4.5 vCPU-hours."]}}